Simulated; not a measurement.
{"formula": "RuS3Cl8", "space_group": "P-1", "property": "spin–orbit splittings at the band edges", "method": {"name": "r²SCAN with spin–orbit coupling", "program": "dft", "known_error": "In our tests on 11 semiconductors with no atom heavier than tellurium, r²SCAN's split-off energies were typically 5% under the measured ones (in Carrier and Wei, arXiv:cond-mat/0403409), while its gaps are usually too narrow, and its spin splittings have had only one test against measurement (Sakano et al., arXiv:1205.3005)."}, "notes": ["The bands, and so the gap, were made self-consistent with spin–orbit coupling, with no atom moved.", "The crystal has an inversion, which with time reversal keeps every level twofold, so no band's spins are split.", "Coordinates of k are in the reciprocal axes of the conventional cell.", "The remaining notes are on the crystal's structure and ground state.", "In a crystal of molecules, the gap in r²SCAN+rVV10 was typically 35 to 45% narrower than by G₀W₀ in our tests."], "values": {"r²SCAN_gap_without_the_coupling_eV": 2.17, "r²SCAN_gap_with_the_coupling_eV": 2.16, "valence_top_at": "near k = (−0.25, 0.08, 0.42)", "conduction_bottom_at": "zone-boundary point k = (0.5, −0.5, 0)", "valence_spin_splitting_meV": 0, "valence_spin_splitting_coefficient_α_eV_Å": 0, "conduction_spin_splitting_meV": 0, "conduction_spin_splitting_coefficient_α_eV_Å": 0}, "structure": {"cell": {"a": 7.679, "b": 7.937, "c": 10.717, "alpha": 104.33, "beta": 98.06, "gamma": 108.21}, "sites": [["Ru", "2i", 0.1142, 0.1618, 0.17], ["S", "2i", 0.0246, 0.3831, 0.2832], ["S", "2i", 0.3273, 0.3466, 0.0892], ["S", "2i", 0.333, 0.2042, 0.3451], ["Cl", "2i", 0.0361, 0.5785, 0.1864], ["Cl", "2i", 0.1218, 0.8733, 0.0282], ["Cl", "2i", 0.142, 0.0382, 0.7694], ["Cl", "2i", 0.2157, 0.5552, 0.4604], ["Cl", "2i", 0.2253, 0.0876, 0.4832], ["Cl", "2i", 0.4977, 0.0526, 0.2912], ["Cl", "2i", 0.4736, 0.7623, 0.964], ["Cl", "2i", 0.5084, 0.5758, 0.2436]], "relaxed_in": "r²SCAN+rVV10", "starting_structure": "a calculated one from the Materials Project"}, "ground_state": {"method": "r²SCAN+rVV10", "program": "dft", "energy_above_hull_meV_per_atom": 0, "magnetic_order": "none"}, "notes_on_the_results": {"notes": ["Without the coupling, neither edge is a threefold level that lies clear of the other bands, so no split-off energy is given."]}, "run_times": {"this_property": ["r²SCAN single point (24 atoms, 18 k-points): 26 s on 4 vCPUs (Intel Xeon).", "r²SCAN single point (24 atoms, 75 k-points): 31 s on 16 vCPUs (Intel Xeon).", "r²SCAN single point with band energies, 3 runs (24 atoms, 18 k-points): from 8 s (bands at 15 k-points) to 39 s (bands at 91 k-points) on 16 vCPUs (Intel Xeon), summing to 75 s.", "r²SCAN+SOC single point with band energies (24 atoms, 18 k-points, with a search for the band edges over many further k-points): 13 s on 16 vCPUs (AMD EPYC).", "Together these used 33 vCPU-minutes."]}}